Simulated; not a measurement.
{"formula": "MnFeN2", "space_group": "I-42d", "property": "optical response and colour of a metal", "method": {"name": "r²SCAN", "program": "dft", "known_error": "In our tests on 21 metals, its reflectance near 633 nm missed the measured one by 4 percentage points in the median, but by 19 to 28 in copper, TiN and AuAl₂, and in an earlier test by 38 in VN."}, "notes": ["The spectrum is that of independent particles, without local fields or spin–orbit coupling. The free electrons' damping isn't calculated, but taken as 0.1 eV. The transitions between bands are smeared by 0.1 eV, and their lifetimes, which would smooth peaks and dips, are left out.", "A reflectance is a flat surface's at normal incidence, and the colour is that of its mirror reflection in daylight. They and ε are means over polarisations. The film is free-standing and has that mean ε, and the sunlight is AM1.5G. The sphere is far smaller than the wavelength, and a value for a range is a mean over photon energy.", "These are the figures of the magnetic order that is given, and can change much with that order. The plasma energy and colour can be far off if the moments are false.", "The lowest plasmon is taken as the first energy at which ε₁ rises through zero with an ε₂ under 2, or under 5 if that zero is sharp. The strongest peak of energy loss can lie far higher. Over 8 eV ε₁ often grazes zero, so the plasmon can be many eV wide, and another zero could have counted. Its energy hasn't been tested against measurement.", "The remaining notes are on the crystal's structure and ground state.", "r²SCAN can give a metal moments that are too large, or that the real one lacks, and can choose the wrong order."], "structure": {"cell": {"a": 4.429, "c": 8.789}, "sites": [["Mn", "4a", 0, 0, 0], ["Fe", "4b", 0, 0, 0.5], ["N", "8d", 0.2349, 0.25, 0.125]], "relaxed_in": "r²SCAN", "starting_structure": "a calculated one from the Alexandria database"}, "values": {"unscreened_plasma_energy_of_free_electrons_eV": 1.88, "polarisation_of_plasmon_and_onset": "none, as they are those of the mean ε", "lowest_plasmon_eV": 9.93, "interband_onset_eV": null, "reflectance_percent": {"450 nm": 42, "550 nm": 42, "633 nm": 42, "650 nm": 41}, "permittivity_at_633_nm": {"ε1": 6.6, "ε2": 14}, "interband_ε2": {"0.5 eV": 53, "0.75 eV": 26, "1 eV": 21, "1.25 eV": 15, "1.5 eV": 12, "2 eV": 14, "3 eV": 13, "5 eV": 6.5}, "colour_CIELAB": {"L*": 71, "a*": 0, "b*": 0, "C*": 0}, "sunlight_absorbed_by_an_opaque_piece_percent": 54, "daylight_through_a_10_nm_film_percent": 32, "width_of_hyperbolic_range_eV": 0.0, "absorption_of_a_small_sphere_in_water_um2_per_um3": {"400 to 700 nm": 15, "700 to 1350 nm": 7.7}, "mean_interband_ε2_from_800_to_2500_nm": 23}, "ground_state": {"method": "r²SCAN", "program": "dft", "energy_above_hull_meV_per_atom": 43, "magnetic_order": "ferrimagnetic"}, "notes_on_the_results": {"notes": ["The free electrons' plasma energy is 1.88 eV (1.8 across c and 2.0 along c). The mean ε₁ first rises through zero at 0.13 eV, but with an ε₂ of 178 that is too damped to count as a plasmon. The lowest zero that is sharp, or has little loss, is the plasmon at 9.93 eV.", "The mean ε₂ of the transitions between bands is already over 1 at 0.3 eV, the lowest energy that is looked at, so no onset is given. A clear window, in which it stays under 1 just above the plasmon, is looked for only where the plasmon lies under 5 eV.", "At 633 nm, depending on the polarisation, it reflects 41% across c and 44% along c, a contrast of 3 points.", "The absorption of a small sphere of it in water has no strong, clear peak between 0.5 and 5 eV, but rises to 64 μm² per μm³ by 5 eV. The sphere's plasmon needs ε₁ near −3.5 and a small ε₂.", "From 4.55 eV to 6.25 eV, ε₁ is negative for one polarisation and positive for another, and that is the widest of several such stretches. But to count as hyperbolic it has to be larger in size than ε₂ in both, and no such range is 0.05 eV wide. Within that stretch it comes nearest at 5.12 eV, where ε is −1.4 + 6.2i across c and 1.4 + 6.0i along c."]}, "run_times": {"this_property": ["r²SCAN single point with independent-particle optics (8 atoms, 1,024 k-points, 92 bands, k·p interpolation between the k-points, spin-polarised): 2.2 min on 4 vCPUs (AMD EPYC)."]}}